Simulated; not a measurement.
{"formula": "Ru5PtAl6", "space_group": "Immm", "property": "electric field gradients and quadrupole couplings", "method": {"name": "r²SCAN", "program": "dft", "known_error": "These runs use's own PAW data, which differ from the ground state's."}, "notes": ["The gradients are for atoms at rest. Vzz is the tensor's principal value of largest size. A coupling is the size of eQVzz/h, for the isotope's tabulated quadrupole moment Q (Stone, IAEA, INDC(NDS)-0833, 2021). A site's number counts its element's sites in the structure's order.", "Spin–orbit coupling is left out, which can move the gradients at and beside Pt. In our tests it moved some heavy elements' by next to nothing, and Bi's in Bi₂Se₃ by over half.", "We haven't compared a gradient at Pt with measurement, so the known error doesn't cover it."], "caution": "Some of these results are doubtful; see the notes after them.", "values": {"sites": {"Ru1": {"Vzz_1e21_V_per_m2": 8.21, "asymmetry": 0.0, "isotope": "101Ru", "quadrupole_coupling_size_MHz": 91.4, "highest_NQR_line_MHz": 27.4}, "Ru2": {"Vzz_1e21_V_per_m2": -3.87, "asymmetry": 0.13, "isotope": "101Ru", "quadrupole_coupling_size_MHz": 43.0, "highest_NQR_line_MHz": 12.9}, "Ru3": {"Vzz_1e21_V_per_m2": null}, "Pt": {"Vzz_1e21_V_per_m2": -4.7, "asymmetry": 0.87, "Vzz_axis": "along a"}, "Al1": {"Vzz_1e21_V_per_m2": 0.71, "asymmetry": 0.87, "isotope": "27Al", "quadrupole_coupling_size_MHz": 2.52, "highest_NQR_line_MHz": 0.682}, "Al2": {"Vzz_1e21_V_per_m2": 0.72, "asymmetry": 0.01, "isotope": "27Al", "quadrupole_coupling_size_MHz": 2.56, "highest_NQR_line_MHz": 0.767}}}, "structure": {"cell": {"a": 4.226, "b": 5.981, "c": 12.669}, "sites": [["Ru", "2a", 0, 0, 0], ["Ru", "4i", 0, 0, 0.338], ["Ru", "4j", 0.5, 0, 0.1679], ["Pt", "2d", 0.5, 0, 0.5], ["Al", "4h", 0, 0.2613, 0.5], ["Al", "8l", 0, 0.2442, 0.1702]], "relaxed_in": "r²SCAN", "starting_structure": "a calculated one from the Alexandria database"}, "ground_state": {"method": "r²SCAN", "program": "dft", "energy_above_hull_meV_per_atom": 4, "magnetic_order": "none"}, "notes_on_the_results": {"notes": ["In 10²¹ V/m², Vzz comes out as +0.86 (asymmetry 0.71) at Ru3. That isn't given as a value, since it changes much with the k-points.", "At Pt, a coarser mesh of k-points changes the gradient by 8%.", "By Löwdin's projections in the DFT code, Pt's d orbitals hold 8.98 electrons, and dxy + dx²−y² − (dxz + dyz)/2 − dz² is 0.00, with z along the axis of Vzz. These counts move charge from anions to cations, so they compare only between sites with like neighbours, and to about 0.03 electron. A positive imbalance makes Vzz more positive, but uneven p orbitals, which aren't counted, often outweigh it.", "The gradient at Pt is what is left of large parts that cancel.", "At Ru1, Ru2, Al1 and Al2, a coarser mesh of k-points may change the gradient by up to a quarter, or by 0.04 × 10²¹ V/m² where it is small.", "Where the asymmetry is near 1, Vzz's sign and axis say little."]}, "run_times": {"this_property": ["r²SCAN single point with electric field gradients (12 atoms, 1,125 k-points): 42 s on 4 vCPUs (Intel Xeon).", "r²SCAN single point with electric field gradients on a coarser k-mesh as a check (12 atoms, 540 k-points): 39 s on 4 vCPUs (Intel Xeon).", "r²SCAN single point (12 atoms, 540 k-points): 31 s on 4 vCPUs (AMD EPYC).", "Together these used 7.5 vCPU-minutes."]}}